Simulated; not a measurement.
{"formula": "CaUAs2", "space_group": "R-3m", "property": "orbital make-up of the electronic states", "method": {"name": "r²SCAN+rVV10, with Löwdin's projections of the states", "program": "our DFT code", "known_error": "In our tests on 61 crystals, our DFT code and VASP agreed within 0.05 eV on a centre and 1 point on a share nine times in ten, but another choice of orbitals often changes a share by 10 to 60% of itself, and typically moves a centre by 0.1 eV, or by 0.3 for an early metal's d and 0.7 for a metal's p."}, "notes": ["Our DFT code projects the states on free atoms' orbitals, made orthogonal by Löwdin's method, and our own script averages over energy, so counts and shares are approximate.", "A shell's centre is the mean energy of the middle 80% of its filled states, over all its element's atoms, and its marks are the means around their 10% and 90% points. Its count includes its share of the bonds, so a formally empty shell has one too.", "Energies are from the valence-band top, and states are counted down to −12 eV, or −17 for U 6d, As 4s and As 4p. A shell may have gaps between its marks, so its centre is a mean and needn't be a level. Weight in a distant band can pull a mark far out, and the centre too.", "In reality the 5f states of U are much changed by spin–orbit coupling and by correlation, which are left out, so their figures are only a rough guide.", "The shares of the highest filled and the lowest empty state are means over any states that are degenerate with them. Those within 0.3 eV can differ, since a flatter band nearby can outweigh that state.", "The rest of the states lies in shells that aren't named, such as most elements' outer s, or in no orbital, as between the atoms. Most metals' empty p shells aren't projected on, so their neighbours' counts and shares take in part of that weight.", "The empty d shell of Ca is projected on for the shares, and not for the counts.", "The d shells of Ca and U are wide enough to take in part of the neighbours' states, so their weight in the filled states can be too high.", "The remaining notes are on the crystal's structure and ground state.", "A partly filled 5f shell has several states in r²SCAN, and a calculation can end in one that is up to 0.1 eV per atom above the lowest, with another gap and another ranking of the magnetic orders.", "The ground state's moments on uranium are the spins alone, without the orbital moments that spin–orbit coupling brings. The real moments on uranium, and their order, may be quite different, or they may vanish.", "The ground state's two gaps alone don't show whether spin–orbit coupling has inverted the bands.", "r²SCAN+rVV10 can choose the wrong magnetic order, or give one to a crystal that really has none."], "caution": "The crystal's structure or ground state is in some doubt; see the notes after the results.", "structure": {"cell": {"a": 4.181, "c": 20.506}, "sites": [["Ca", "3a", 0, 0, 0], ["U", "3b", 0, 0, 0.5], ["As", "6c", 0, 0, 0.2447]], "relaxed_in": "r²SCAN+rVV10", "starting_structure": "a calculated one from the Alexandria database"}, "values": {"filled_shells": {"U 6d": {"electrons_per_atom": 2.5, "centre_eV": null, "lower_mark_eV": null, "upper_mark_eV": -1.5}, "U 5f": {"electrons_per_atom": 2.9, "centre_eV": -0.72, "lower_mark_eV": -1.9, "upper_mark_eV": -0.1}, "As 4s": {"electrons_per_atom": 1.5, "centre_eV": -10.15, "lower_mark_eV": -10.6, "upper_mark_eV": -9.0}, "As 4p": {"electrons_per_atom": 4.0, "centre_eV": -2.13, "lower_mark_eV": -3.5, "upper_mark_eV": -1.2}}, "shares_within_0.3_eV_of_the_valence_band_top_percent": {"U 5f": 84, "U 6d": 6, "As 4p": 5, "Ca 3d": 3, "As 4s": 1, "the rest": 1}, "shares_within_0.3_eV_of_the_conduction_band_bottom_percent": {"U 5f": 62, "As 4p": 14, "U 6d": 13, "Ca 3d": 8, "As 4s": 1, "the rest": 2}, "shares_of_the_highest_filled_state_percent": {"U 5f": 75, "As 4p": 11, "U 6d": 9, "Ca 3d": 3, "As 4s": 1, "the rest": 1}, "shares_of_the_lowest_empty_state_percent": {"U 5f": 68, "U 6d": 14, "As 4p": 10, "Ca 3d": 6, "the rest": 2}}, "ground_state": {"method": "r²SCAN+rVV10", "program": "our DFT code", "energy_above_hull_meV_per_atom": 0, "magnetic_order": "antiferromagnetic"}, "notes_on_the_results": {"notes": ["Part of U 6d lies far down, among the s bands, which pull its lower mark down to −10.2 eV, and can pull its centre too, which comes out at −3.38 eV, so neither is given as a value.", "The remaining notes are on the crystal's structure and ground state.", "In its magnetic order, a distortion strains the crystal by up to 0.5%, which is averaged out in the structure that is given.", "In r²SCAN+rVV10, a gap as narrow as this crystal's is often half the real one, or less."]}, "run_times": {"this_property": ["Our DFT code, r²SCAN+rVV10 single point with density of states, 2 runs (16 atoms, 100 k-points, 448-point k-mesh for the density of states, spin-polarised): 1.9 to 2.8 min each on 16 vCPUs (Intel Xeon).", "Of these, the runs added for the analysis of the shells (methods run: r²SCAN+rVV10) used 45 vCPU-minutes.", "Of these, the runs added for the analysis of the band edges (methods run: r²SCAN+rVV10) used 31 vCPU-minutes.", "A calculation may also rest on runs that weren't added for it."]}}